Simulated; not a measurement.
{"property": "adsorption energy", "adsorbate": "SiH2(NEt2)2", "adsorbate_name": "bis(diethylamino)silane", "adsorbate_formula": "C8H22N2Si", "surface": "TiN(111), with a full layer of O in the places of the next N, and H on one O in three", "series": ["Adsorption of the disubstituted silanes, SiH2X2, on TiN(111), with a full layer of O in the places of the next N, and H on one O in three, changing the group X", "Adsorption of SiH2(NEt2)2 on the metals, nitrides and oxides that meet in selective deposition, changing the surface", "Adsorption of SiH2(NEt2)2 on TiN(111), changing how the surface is ended"], "definition": "The energy of the slab with one adsorbate, less those of the relaxed clean slab and the free adsorbate, so that a negative one means binding. It has no zero-point, thermal or spin–orbit term.", "method": "Plane-wave PAW DFT, with a dipole correction and Gaussian smearing of 0.2 eV, extrapolated to none. r²SCAN+rVV10 relaxed the slabs at a cutoff of 570 eV with a shifted 2×2 mesh, and their energies are single points with a shifted 3×3 mesh. rev-vdW-DF2 and vdW-DF2 each relaxed the lowest structure and its references again, with no search of its own (so a looser form may be lower in it) and with the slab scaled to its own lattice, at 510 eV (570 for vdW-DF2). The free adsorbate is in a box, at Γ with 0.01 eV of smearing, relaxed from a conformer that the learned potential OrbMol chose. The DFT code's cutoffs are the middle of a smooth edge, and its single points have its search for lower electronic states. The slab's runs have no spin.", "slab": "The slab was cut from the bulk crystal, with 7 atomic layers, of which 4 are Ti. The lowest 3 are held at the bulk's places. A held layer of O covers its back. Its pattern was then repeated in a wider cell. Its cell has 84 Ti, 63 N, 42 O and 7 H, and one adsorbate on one side, which is 0.62 per nm².", "search": "The learned potential PET-MAD with D3 and another learned potential proposed poses from 240 starts and 48 further moves. DFT took a few steps in 11 trials, and went on to relax 5. The search was for the whole molecule, and didn't look for its reactions, whose products may lie much lower. Starts were put in contact, so a barrier may lie between the gas and a structure here.", "known_errors": "This sort of face wasn't checked against measurements. On others r²SCAN+rVV10 mostly bound small adsorbates too strongly, with mean errors of 23% for atoms, radicals and CO on bare metals, 31% for other molecules there and 41% on bare conducting compounds. Against the RPA on its own structures, on Cu, Ru, Mo and TiN, r²SCAN+rVV10 bound molecules more strongly by 0.42 eV on average (44%, in 38 cases), and atoms and radicals by 0.45 eV (12%, in 17). rev-vdW-DF2 did so by 21% and 13%. In 70 random cases, two searches that were at least as thorough as this one differed by over 0.05 eV in five (by up to 1.2 eV, or about 50%), and in a sixth only one of them found a minimum with the molecule whole. So a lower structure is missed in a few per cent or more. In 25 cases, 1.3 to 2 times the area moved the energy by 0.02 eV on average (1%), and 0.19 at most. On ten metallic faces two more held layers moved CO's and O's energies by 0.06 eV on average (2%), and by 0.13 at most.", "notes": ["The full, ordered layer is an idealised ending."], "adsorption_energy_eV": {"r²SCAN+rVV10": -1.13, "rev-vdW-DF2": -0.99, "vdW-DF2": -0.9}, "agreement": "The 3 functionals agree on the sign. They span 0.23 eV, or 20% of r²SCAN+rVV10's value.", "lower_product_from_another_start": {"about": "So in r²SCAN+rVV10 the whole adsorbate is at best metastable. The barrier to this wasn't calculated and may be high, and other products may lie lower.", "binding": "It has become C8H24N2Si (with H2 from the slab, bonded to the surface's O). Within the slab 2 O–H bonds opened.", "energy_from_the_same_zero_eV": {"r²SCAN+rVV10": -2.16, "rev-vdW-DF2": -1.94, "vdW-DF2": null}, "why_null": {"vdW-DF2": "It didn't keep this form in that functional. It is split into C4H13NSi (with H from the slab, bonded to the surface's O) and C4H11N (with H from the slab, with no bond to the surface). Within the adsorbate 1 Si–N bond opened. Within the slab 2 O–H bonds opened."}}, "log10_of_the_desorption_rate_per_s": {"about": "Only an estimate, which takes the binding energy for the barrier. Its prefactor of 1e16 per second is assumed, and could be off by two or three powers of ten. Each 0.1 eV of error in the energy is about another, and r²SCAN+rVV10 mostly binds too strongly, so the true rate is probably higher, and may lie outside the range. A reaction may come first.", "150 °C": {"r²SCAN+rVV10": 3, "range_over_the_functionals": [3, 5]}, "300 °C": {"r²SCAN+rVV10": 6, "range_over_the_functionals": [6, 8]}}, "in_r²SCAN+rVV10": {"geometry": {"about": "A bond here is a distance within 0.4 Å of the sum of two covalent radii, or 0.3 Å with H.", "binding": "No atom of it is within bonding distance of the surface. It accepts 1 hydrogen bond.", "hydrogen_bonds_ang": [{"surface O–H···N": 1.57}], "height_of_its_lowest_N_over_the_outermost_O_ang": 2.68, "its_most_changed_bonds_free_and_adsorbed_ang": {"Si–N": [[1.711, 1.78], [1.713, 1.705]], "C–N": [[1.455, 1.486], [1.458, 1.482], [1.455, 1.46], [1.457, 1.458]]}, "largest_move_in_the_slab_but_for_H_ang": {"Ti": 0.04}, "shortest_distance_to_its_periodic_images_ang": 5.96}, "parts_of_the_energy_eV": {"straining_the_slab": 0.21, "straining_the_adsorbate": 0.31, "between_its_periodic_images_without_the_slab": 0.0, "joining_the_two_in_those_shapes": -1.65}, "rVV10's_term_within_the_whole_eV": -0.7, "bader_charges_e": {"net_on_the_adsorbate's_atoms": 0.11, "at_its_closest_bonds_before_and_after": {"surface H (which had bonds to 1 O)": [0.61, 0.61], "adsorbate N (which had bonds to 2 C and 1 Si)": [-1.55, -1.47]}}, "dipole_of_the_free_adsorbate_debye": 1.08, "work_function_clean_and_covered_eV": [3.53, 3.21], "other_relaxed_structures": [{"binding": "No atom of it is within bonding distance of the surface. It accepts 1 hydrogen bond.", "energy_from_the_same_zero_eV": -1.06}, {"binding": "No atom of it is within bonding distance of the surface, and it has no ordinary hydrogen bond.", "energy_from_the_same_zero_eV": -0.87}], "structure": {"about": "In Å, from the slab's nearest atom, with z along the outward normal.", "cell_ang": [[13.688, 0.0, 0.0], [-6.844, 11.855, 0.0], [0.0, 0.0, 34.0]], "adsorbate": ["Si -0.78 -1.13 2.44", "H -0.73 -2.34 1.58", "H -0.12 -1.38 3.75", "C -0.30 2.11 3.07", "C -0.33 1.51 1.67", "N 0.15 0.11 1.56", "C 1.62 0.03 1.75", "C 2.17 -1.39 1.67", "H -0.92 1.55 3.76", "H 0.72 2.15 3.47", "H -0.68 3.14 3.03", "H -1.35 1.54 1.27", "H 0.28 2.11 0.99", "H 2.08 0.64 0.96", "H 1.89 0.47 2.71", "H 1.82 -1.90 0.77", "H 1.89 -1.98 2.54", "H 3.26 -1.34 1.63", "C -4.21 0.70 1.80", "C -3.40 -0.59 1.78", "N -2.37 -0.66 2.81", "C -2.82 -0.44 4.18", "C -3.84 -1.47 4.66", "H -3.55 1.57 1.75", "H -4.81 0.79 2.71", "H -4.89 0.74 0.94", "H -4.09 -1.45 1.88", "H -2.92 -0.69 0.81", "H -1.94 -0.49 4.83", "H -3.23 0.57 4.29", "H -4.77 -1.41 4.08", "H -3.45 -2.48 4.57", "H -4.10 -1.29 5.70"], "nearest_atoms_of_the_slab": ["H 0.00 0.00 0.00", "H -4.93 -1.64 -0.09", "O 0.94 -2.73 -1.17", "O -2.97 0.65 -1.16", "O -5.91 1.22 -1.16", "O 2.89 -0.48 -1.17", "O -0.04 0.07 -1.05", "O -2.00 -2.17 -1.16", "H 3.87 -3.30 -0.09", "O -1.02 2.91 -1.16", "H -3.96 3.47 -0.09", "O 1.91 2.34 -1.15", "O -4.93 -1.61 -1.05", "O 3.87 -3.30 -1.05", "Ti 1.30 -1.07 -2.19", "H -1.02 -4.98 -0.09", "Ti 0.29 1.83 -2.17", "H 4.86 1.78 -0.09", "Ti -4.59 0.16 -2.19", "Ti -1.72 -0.49 -2.17", "H 0.94 5.18 -0.09", "Ti 3.14 1.19 -2.19", "O -3.96 3.47 -1.05", "Ti 2.16 -3.89 -2.18", "O 4.85 1.78 -1.05", "Ti -3.57 -2.78 -2.18", "O 0.93 5.17 -1.05", "O -1.02 -4.99 -1.05"]}}, "as_the_other_functionals_relaxed_it": {"rev-vdW-DF2": {"lattice_longer_by_percent": 0.1, "distance_from_its_H_to_Ti_ang": 3.14}, "vdW-DF2": {"lattice_longer_by_percent": 2.5, "distance_from_its_H_to_Ti_ang": 3.23}}, "orbital_levels_from_the_vacuum_eV": {"about": "An empty level within 1.2 eV of the vacuum is left out.", "r²SCAN+rVV10": {"free_adsorbate": {"highest_filled": -4.99}}}, "runs_below": "They are those on the slab with its adsorbate, and any that ran out of memory. The references' had like inputs, and are left out with their warnings. The first steps were stopped after six on purpose, which the DFT code can call a failure.", "run_times": ["run in the DFT code that needed more memory, 3 runs: 260 to 1,151 s each on 8 vCPUs (AMD EPYC, Intel Xeon).", "relaxations with a learned potential, and not DFT (229 atoms): 35 s on one shared H100.", "search for poses with the learned potential PET-MAD-S 1.6.0 and D3 (229 atoms): 2,690 s on 16 vCPUs (Intel Xeon).", "r²SCAN+rVV10 first steps from several poses in the DFT code, 4 runs (229 atoms): 1,613 to 4,444 s each on 16 vCPUs (Intel Xeon).", "r²SCAN+rVV10 relaxation, 5 runs (229 atoms): 169 to 4,702 s each on 16 vCPUs (AMD EPYC, Intel Xeon).", "r²SCAN+rVV10 single point, 4 runs (229 atoms): 535 to 956 s each on 32 vCPUs (AMD EPYC, Intel Xeon).", "rev-vdW-DF2 relaxation, 2 runs (229 atoms): 1,073 to 5,067 s each on 16 vCPUs (Intel Xeon).", "rev-vdW-DF2 single point, 2 runs (229 atoms): 122 to 139 s each on 32 vCPUs (AMD EPYC).", "vdW-DF2 relaxation, 2 runs (229 atoms): 2,142 to 6,078 s each on 16 vCPUs (Intel Xeon).", "vdW-DF2 single point, 2 runs (229 atoms): 199 to 242 s each on 32 vCPUs (AMD EPYC, Intel Xeon)."]}